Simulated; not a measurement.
{"film": "hydrogenated amorphous carbon (a-C:H) with 36% H", "guest": "La", "method": "Plane-wave PAW DFT in our DFT code, at Γ, in fixed periodic cells with one added atom of the guest. Many starts were proposed by a learned potential, and r²SCAN found every structure here, with a cutoff of 330 eV, coarse grids and a held total spin. Energies are single points at those structures, with a free spin and the program's search for lower electronic states, in r²SCAN, r²SCAN+rVV10 and PBEsol at 570 eV, and in HSE06 and DD-PBE0 at 510 eV. (The cutoffs are smooth, and the program's warnings quote their upper ends, 10% higher.) Another method may prefer another site, spin or path than r²SCAN's. DD-PBE0 is PBE0 with 1/ε∞ of exact exchange, here 0.27. A full shell with a wide gap was tested for a magnetic state only in r²SCAN. There is no spin–orbit coupling, and no thermal or zero-point term. A cell's highest filled and lowest empty Kohn–Sham levels are given where they lie at the guest, shifted for its images, which can put them outside the gap.", "cells": "The film is modelled by 5 periodic cells, with no surface, which were chosen from 12 for a low energy and a wide gap. Each was built from chosen groups, with no dangling bond, by Wooten, Winer and Weaire's bond switching on our own rough springs, at a chosen 1.75 g/cm³, so its chemistry is assumed, and a deposited film has more defects. The learned potential PET-MAD-S 1.6 then relaxed each, with or without a brief anneal, and kept whichever of 20 or more local disturbances lowered it, and r²SCAN+rVV10 relaxed it to zero stress. This record uses 2 of them.", "check_against_measurements": "We found no measured energy of solution or charge level to check these against. Ten ions' bonds in silica, two silicate glasses and As₂Se₃ were a mean of 3.7% from those in X-ray absorption, and mostly too long, which missed our mark of 3%. The measured ions have compensating charges nearby, which these lack, and six are in a glass of another composition.", "known_errors": "Cells scatter by a median 0.14 eV, and in 10 trials another seed's first search moved the stablest energy by a mean of 0.15 eV (each about 6% of a typical one), and at worst by 0.65 eV. In cells four times as large, 9 energies at charge +1 moved by a mean of 0.02 eV (about 1%), 16 at +2 by 0.10 eV (2%), and 10 at higher charges by 0.25 eV (5%), and at worst by 0.53 eV. About a tenth of charged sites have a potential that is centred away from the guest, and can be further off. VASP's r²SCAN, at the same structures, differed from 21 energies of solution by a mean of 0.04 eV (1.5%). A search twice as hard found a site over 0.1 eV lower for 16 of 81 charges, and ended that much higher for 3. Real films have rarer and deeper sites, and other defects, than a few small cells do, and their density may differ.", "film_alone": {"atoms_in_a_cell": {"C": 96, "H": 54}, "density_g_per_cm3": 1.75, "r²SCAN_permittivity_at_Γ_as_a_median_of_three_cells": {"static": 3.82, "optical": 3.73}, "gap_at_Γ_eV": {"r²SCAN": 2.42, "r²SCAN+rVV10": 2.41, "PBEsol": 2.22, "HSE06": 3.15, "DD-PBE0": 4.03}}, "definitions": "An energy of solution is that of moving one atom from its own crystal (fcc La, relaxed in each semilocal method on a dense mesh), or from the vacuum, to the lowest site found in a cell. Any electrons go to or from the middle of that method's gap. A real contact sets another Fermi level, and each eV higher adds the charge × 1 eV, so a negative energy needn't mean that the metal dissolves. A charge is the whole cell's, and needn't be the guest's oxidation state. Its images are corrected by Kumagai and Oba's scheme. Charges from 0 to +2 were tried. A learned potential relaxed over 100 starts in a cell, in its voids and its bonds, and at each charge r²SCAN relaxed the lowest few and some others. The guest replaces no atom, so a slow reaction with the film could end lower. A charge has values only if r²SCAN leaves no loose electron, hole or spin in the film in at least half of the cells, though the film's own bonds may take up or give a pair of electrons. A level under 0 or over the gap lies in a band. Two of the film's atoms count as bonded up to 0.33 Å over their covalent radii's sum, unless both are Si, Ge, B or P and they share two or more N, O or C neighbours. A bond is listed as broken or made only if their distance also changes by over 0.5 Å, and a metal's contacts with metals, Si or Ge aren't listed.", "stablest_charge_at_mid-gap": {"r²SCAN": "+1", "PBEsol": "+1", "HSE06": "+1", "DD-PBE0": "+1"}, "its_mean_energy_of_solution_eV": {"from_its_crystal": {"PBEsol": 0.05}, "from_the_free_atom": {"r²SCAN": -4.01, "r²SCAN+rVV10": -4.52, "PBEsol": -4.69, "DD-PBE0": -3.7}}, "references'_moments_μB": {"the_free_atom": {"r²SCAN": 3.0, "r²SCAN+rVV10": 3.0, "PBEsol": 1.0, "HSE06": 1.0, "DD-PBE0": 1.0}}, "mean_charge_levels_over_the_valence_edge_eV": {"r²SCAN": {"+2/+1": -0.66}, "r²SCAN+rVV10": {"+2/+1": -0.66, "+1/0": 1.49}, "PBEsol": {"+2/+1": -0.69, "+1/0": 1.45}, "HSE06": {"+2/+1": -0.41, "+1/0": 1.97}, "DD-PBE0": {"+2/+1": 0.0, "+1/0": 2.42}}, "methods_agree_on": {"the_stablest_charge": true, "the_sign_from_its_crystal": false, "the_sign_from_the_free_atom": true}, "by_charge": {"0": {"mean_from_its_crystal_eV": {"r²SCAN+rVV10": -0.01, "PBEsol": 0.4}, "mean_from_the_free_atom_eV": {"r²SCAN+rVV10": -4.23, "PBEsol": -4.35, "HSE06": -3.32, "DD-PBE0": -3.29}, "r²SCAN_lowest_sites": {"cell 1": {"film's_bonds_changed": {"broken": {"C–H": 1}}, "neighbours_Å": "H 2.09, C 2.56, C 2.74, H 2.75, C 2.76, C 2.83, H 2.97", "guest's_Bader_charge_e": 1.7, "cell's_moment_μB": 1.0, "guest's_Hirshfeld_moment_μB": 0.28}, "cell 2": {"from_its_crystal_eV": -0.94, "film's_bonds_changed": {"broken": {"C–H": 1}, "made": {"C–H": 1}}, "neighbours_Å": "C 2.44, C 2.63, C 2.69, C 2.70, C 2.71, C 2.80, C 3.27", "guest's_Bader_charge_e": 1.65, "cell's_moment_μB": 1.0, "guest's_Hirshfeld_moment_μB": 0.29, "atoms_within_3.6_Å_of_the_guest_xyz": "C 0.46 2.12 -1.11; H 0.66 1.46 -1.98; C -1.59 -2.10 0.06; C -2.08 1.62 -0.54; C -1.17 -0.41 2.40; C -2.47 -1.01 0.44; C -2.30 -0.21 1.58; C -0.58 -1.70 2.19; C -2.58 0.57 -1.28; C -1.15 -2.43 -1.23; C -0.87 -2.61 1.21; C -1.04 2.57 -1.22; C -1.20 -0.67 -2.97; H -0.38 -3.19 -1.28; H 2.76 2.15 0.22; C -3.45 -0.49 -0.57; C -2.83 2.00 0.68; C -2.24 0.37 -2.74; H -1.39 2.03 2.61"}}}, "+1": {"mean_from_its_crystal_eV": {"PBEsol": 0.05}, "mean_from_the_free_atom_eV": {"r²SCAN": -4.01, "r²SCAN+rVV10": -4.52, "PBEsol": -4.69, "DD-PBE0": -3.7}, "r²SCAN_lowest_sites": {"cell 1": {"from_its_crystal_eV": 0.71, "charge_correction_in_that_eV": 0.58, "film's_bonds_changed": "none", "neighbours_Å": "C 2.39, C 2.42, H 2.47, H 2.61, H 2.63, H 2.66, C 2.75, H 2.89", "guest's_Bader_charge_e": 1.64, "cell's_moment_μB": 0, "highest_filled_level": {"over_the_film's_valence_edge_eV": -0.37, "share_on_the_guest": 0.21}, "lowest_empty_level": {"over_the_film's_valence_edge_eV": 0.94, "share_on_the_guest": 0.28}, "atoms_within_3.6_Å_of_the_guest_xyz": "C -1.74 0.92 1.36; C -2.01 -0.51 1.26; H -0.85 2.32 -0.09; H 0.16 -1.81 1.87; H -0.73 1.43 -2.09; H -1.26 -1.41 -1.87; C -1.88 1.95 0.25; C 0.66 1.35 2.30; H 1.00 2.13 1.62; C -1.74 1.02 -2.06; H 0.75 -2.78 0.30; C 1.35 0.22 2.57; C -2.48 1.36 -1.00; H 2.82 -1.44 0.66; H 1.41 -0.51 -2.95; H -0.16 -1.00 -3.18; C -0.28 -1.67 2.87; C -1.76 -1.23 2.62; C -1.20 -1.23 -2.95; H 0.80 1.26 -3.13"}, "cell 2": {"from_its_crystal_eV": -0.87, "charge_correction_in_that_eV": 0.58, "film's_bonds_changed": {"broken": {"C–H": 1}, "made": {"C–H": 1}}, "neighbours_Å": "C 2.42, H 2.47, C 2.63, C 2.71, C 2.74, C 2.83, C 2.87, C 3.28", "guest's_Bader_charge_e": 1.82, "cell's_moment_μB": 0, "atoms_within_3.6_Å_of_the_guest_xyz": "C 0.30 2.16 -1.04; H 0.48 1.48 -1.91; C -1.67 -2.03 0.07; C -1.24 -0.33 2.39; C -2.54 -0.93 0.44; C -0.67 -1.65 2.20; C -2.23 1.71 -0.58; C -2.39 -0.15 1.60; C -1.23 -2.35 -1.22; C -0.99 -2.57 1.24; C -2.70 0.66 -1.29; C -1.18 2.66 -1.22; C -1.29 -0.61 -2.96; H -0.46 -3.12 -1.27; H 2.66 2.18 0.28; H 1.42 -3.01 1.18"}}}, "+2": {"mean_from_its_crystal_eV": {"r²SCAN": 1.79, "r²SCAN+rVV10": 1.56, "PBEsol": 1.85}, "mean_from_the_free_atom_eV": {"r²SCAN": -2.14, "r²SCAN+rVV10": -2.65, "PBEsol": -2.89, "HSE06": -1.72, "DD-PBE0": -1.69}, "r²SCAN_lowest_sites": {"cell 1": {"from_its_crystal_eV": 2.25, "charge_correction_in_that_eV": 1.97, "film's_bonds_changed": "none", "neighbours_Å": "H 2.26, C 2.58, C 2.58, C 2.66, H 2.69, C 2.69, H 2.73, C 2.79", "guest's_Bader_charge_e": 1.79, "cell's_moment_μB": 1.0, "guest's_Hirshfeld_moment_μB": 0.35, "highest_filled_level": {"share_on_the_guest": 0.25}, "lowest_empty_level": {"over_the_film's_valence_edge_eV": -0.47, "share_on_the_guest": 0.23}}, "cell 2": {"from_its_crystal_eV": 1.33, "charge_correction_in_that_eV": 1.96, "film's_bonds_changed": {"broken": {"C–H": 1}, "made": {"C–H": 1}}, "neighbours_Å": "C 2.37, C 2.73, C 2.75, C 2.78, C 2.81, C 3.29", "guest's_Bader_charge_e": 1.87, "cell's_moment_μB": 1.0, "guest's_Hirshfeld_moment_μB": 0.05, "atoms_within_3.6_Å_of_the_guest_xyz": "C 0.31 2.07 -1.10; H 0.50 1.38 -1.96; C -1.69 -2.15 0.05; C -1.29 -0.47 2.38; C -2.55 -1.03 0.40; C -2.23 1.60 -0.61; C -2.41 -0.26 1.56; C -0.69 -1.77 2.18; C -2.71 0.54 -1.31; C -1.18 2.54 -1.26; C -1.30 -2.55 -1.24; C -1.02 -2.69 1.22; C -1.27 -0.73 -2.95; H 2.67 2.08 0.22; H -0.50 -3.28 -1.28; C -2.92 1.95 0.68"}}}}, "doubts": ["Some of these results are doubtful; see the notes after them."], "notes_on_the_results": {"doubts": ["At charge 0 in cell 1, a site that was lower only by the film's own settling was passed over.", "At charge 0 in cell 1, the film ends 1.11 eV lower in r²SCAN once the guest is taken out again, and that gain isn't counted.", "At charge +1 in cell 1, a site that was lower only by the film's own settling was passed over.", "At charge +2 in cell 1, a site that was lower only by the film's own settling was passed over.", "At charge +2 in cell 2, in r²SCAN, r²SCAN+rVV10, PBEsol, HSE06 and DD-PBE0, a hole lies in the film, or in a new bond between its anions."]}, "run_times": ["the guest's starting places, by geometry alone, 2 runs: 28 to 29 s each on 4 vCPUs (Intel Xeon).", "relaxations with a learned potential, and not DFT, 12 runs (151 atoms): 6 to 39 s each on one shared H100.", "relaxations at each charge, in r²SCAN at the searches' cutoff, in our DFT code, 2 runs (151 atoms): 1,260 to 3,139 s each on 16 vCPUs (Intel Xeon 6975P-C, Intel Xeon Platinum 8259CL).", "single points in r²SCAN, then r²SCAN+rVV10, then PBEsol, with the search for lower states, in our DFT code, 8 runs (150 to 151 atoms): 64 to 782 s each on 8 vCPUs (AMD EPYC, AMD EPYC 9755, Intel Xeon).", "single points in HSE06, then DD-PBE0, with the search for lower states, in our DFT code, 2 runs (150 atoms): 14 s each on one H200.", "relaxations at each charge, in r²SCAN at the searches' cutoff, in our DFT code, 2 runs (151 atoms): 312 to 333 s each on 4 vCPUs (AMD EPYC).", "relaxations of the film with the guest taken out, in r²SCAN at the searches' cutoff, in our DFT code, 6 runs (150 atoms): 51 to 238 s each on 4 vCPUs (AMD EPYC, Intel Xeon).", "single points in r²SCAN, with the search for lower states, in our DFT code, 3 runs (150 atoms): 68 to 294 s each on 8 vCPUs (AMD EPYC, AMD EPYC 9755, Intel Xeon).", "single points in HSE06, then DD-PBE0, with the search for lower states, in our DFT code, 6 runs (151 atoms): 24 to 37 s each on one H100.", "the free atom in r²SCAN, in our DFT code (1 atoms): 119 s on 8 vCPUs (AMD EPYC).", "the free atom in r²SCAN+rVV10, in our DFT code (1 atoms): 150 s on 8 vCPUs (AMD EPYC).", "the free atom in PBEsol, in our DFT code (1 atoms): 238 s on 8 vCPUs (AMD EPYC).", "the free atom in HSE06, in our DFT code (1 atoms): 66 s on 8 vCPUs (AMD EPYC).", "the free atom in DD-PBE0, in our DFT code (1 atoms): 234 s on 8 vCPUs (Intel Xeon).", "the guest's own crystal, relaxed in r²SCAN, in our DFT code (1 atoms): 37 s on 8 vCPUs (AMD EPYC).", "the guest's own crystal, relaxed in r²SCAN+rVV10, in our DFT code (1 atoms): 22 s on 8 vCPUs (AMD EPYC).", "the guest's own crystal, relaxed in PBEsol, in our DFT code (1 atoms): 11 s on 8 vCPUs (AMD EPYC)."]}